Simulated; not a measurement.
{"film": "amorphous In–Ga–Zn oxide (In:Ga:Zn = 2:1:3)", "defect": "one added H", "method": "Plane-wave PAW DFT in VASP 6.6.1, with the potentials In_d, Ga_d_GW, Zn, O and H, at 450 eV, in a periodic amorphous cell of about 72 metal atoms, made self-consistent at the one k-point (¼, ¼, ¼). Each run begins with a rough one in PBEsol, which in a charged cell gives a BRMIX warning, as it starts from neutral atoms. Every run is a single point at a structure that r²SCAN relaxed in our DFT code, in a cell that a learned potential had quenched. A defect's structure is a minimum from a search about one site. It needn't be the lowest there, nor its charge the stable one. The cell has one defect for about 100 O, and a uniform background cancels any charge. Its O are matched to the perfect film's by the least movement, which also names any vacant site, and a distance from the defect is from the nearest of that site and its H. r²SCAN and LAK are meta-GGAs, and HSE06 is a screened hybrid. A quadrupole coupling, as NMR sees it, is C_Q = eQV_zz/h, where V_zz is the largest principal value in size of the electric field gradient at the nucleus, with the atoms at rest and no spin. η is that tensor's asymmetry, from 0 to 1, and near 1 the sign of C_Q means little. Q is 2.85783 for ²H, −25.58 for ¹⁷O, 772 for ¹¹⁵In, 107 for ⁷¹Ga and 122 for ⁶⁷Zn, in mb (Pyykkö, Mol. Phys. 116, 1328, 2018), the last good to 8%. The cores are frozen, so their polarisation is left out. The atoms described are any H, any hydroxyl's O, the nearest metal to any H on metal and, where electrons are trapped, the nearby metal or pair of metals whose spheres gain most s electrons in r²SCAN. Beside an H, those must also match the metals that hold the electrons in our DFT code. If that leaves no O or no metal, the most changed one is added, which is that within 4 Å whose 1s level the defect moves most, up or down. In, Ga and Zn count as bonded to O within 2.65, 2.35 and 2.5 Å, and to H within 2.45, 2.2 and 2.25, and H to O within 1.3.", "film's_making": "The film is modelled by 7 cubic, periodic and stoichiometric cells of 162 atoms, with no surface and no hydrogen of their own. A learned potential cooled each from a melt, at 10 K/ps from 1,900 to 700 K, at no pressure. 3 more of this film's cells were dropped for beginning to crystallise. r²SCAN relaxed the cells to zero pressure, though a cube keeps a shear stress of about 1 GPa, and aged them: it put a vacancy (neutral, and +2) or a proton at each O, or a hydride beside each metal atom, relaxed, undid that and relaxed again, and kept any form that was over 0.04 eV lower with no O–O or metal–metal bond. A wider search can still find lower ones. A sputtered or ALD film isn't made so, and its structure may differ.", "known_errors": "Against PySCF's r²SCAN with all electrons in 11 small molecules, the gradients at In, Ga and Zn were on average 10 to 12% too small with the usual potentials, and 2 to 4% with semicore ones, which free the next s and p shells. With either they were about 4% too small at O, and 3% too large at H. In four cells of amorphous InGaZnO₄, semicore potentials raised In's by 10%, Ga's by 9% and Zn's by 4%. No value here is corrected for that. In five defects' cells with the usual potentials, a cutoff of 600 eV or four k-points moved an element's in r²SCAN by under 1% on average. No larger cell was tried, and no second code has repeated a film.", "lab_check": "Against seven measured couplings of Zn, Ga and O in crystalline oxides and hydroxides, r²SCAN's median miss was 20%, which misses our bar of 15%, LAK's 20% and HSE06's 18%. r²SCAN's were 20 to 26% too small at three Ga, 43% at the one Zn, and up to 17% too large at three O. With semicore potentials, which we tried afterwards, its median miss was 18%. We found none at In or H, or in a film.", "series": "Quadrupole couplings: added H atoms in amorphous In–Ga–Zn oxide (In:Ga:Zn = 2:1:3)", "cell": {"name": "cell 2, site 127", "atoms_with_no_defect": "In24 Ga12 Zn36 O90", "side_Å": 12.63, "film's_density_g/cm³": 6.06}, "charge": "−1", "hydrogen_is": "H on metal", "atoms_within_4_Å_of_the_defect_or_described_below,_by_their_numbers_in_this_cell,_xyz_in_Å": "H 162: 0.00 0.00 0.00; Zn 40: 0.86 1.10 0.91; In 6: -0.30 -0.34 -1.91; O 135: -1.54 -1.76 -1.06; O 104: -0.58 2.35 1.36; O 109: 1.86 -0.67 -1.98; O 142: -0.61 1.67 -2.31; O 141: 1.38 -0.03 2.59; O 125: 2.62 1.47 0.28; Zn 56: -2.23 1.54 1.38; In 0: -1.02 -2.75 0.81; O 101: 0.99 -3.01 0.76; O 130: -1.14 -1.60 2.76; Zn 45: 3.20 0.63 -1.27; In 11: 2.37 -2.54 -0.92; Zn 44: -0.24 0.05 3.63; O 147: -3.07 2.01 -0.46; Ga 34: -1.90 2.79 -1.68; In 19: 1.99 -2.09 2.48; O 114: 3.36 -1.80 0.88; O 124: -3.35 0.17 2.14", "about_this_form": ["This form came from a search for H on metal, which usually isn't the lowest at this charge: in r²SCAN a hydroxyl beside a metal–metal bond is often lower."], "nuclei": [{"nucleus": "²H of atom 162", "is": "an H on metal", "neighbours_(and_how_many_O_each_metal_has)": "Zn at 1.67 Å (3 O), In at 1.96 Å (4 O); nearest O at 2.57 and 2.77 Å", "C_Q_MHz": {"r²SCAN": 0.062, "LAK": 0.064, "HSE06": 0.064}, "η": {"r²SCAN": 0.23, "LAK": 0.22, "HSE06": 0.23}}, {"nucleus": "¹⁷O of atom 135", "is": "the most changed O within 4 Å", "neighbours_(and_how_many_O_each_metal_has)": "Ga at 1.90 Å (5 O), In at 2.06 Å (4 O), In at 2.18 Å (6 O)", "from_the_defect_Å": 2.57, "in_the_perfect_film": "Ga at 1.89 Å (4 O), In at 2.03 Å (4 O), In at 2.23 Å (6 O)", "moved_from_there_Å": 0.47, "in_the_perfect_film_in_r²SCAN": {"C_Q_MHz": 4.96, "η": 0.67}, "C_Q_MHz": {"r²SCAN": 4.8, "LAK": 4.42, "HSE06": 5.08}, "η": {"r²SCAN": 0.64, "LAK": 0.63, "HSE06": 0.64}}, {"nucleus": "⁶⁷Zn of atom 40", "is": "the nearest metal to an H on metal", "neighbours": "O at 1.91, 1.95 and 2.09 Å; H at 1.67 Å; nearest metal Zn at 2.91 Å", "from_the_defect_Å": 1.67, "in_the_perfect_film": "O at 1.88, 1.89, 2.06 and 2.17 Å; nearest metal Zn at 2.64 Å", "moved_from_there_Å": 0.62, "in_the_perfect_film_in_r²SCAN": {"C_Q_MHz": -32.2, "η": 0.72}, "C_Q_MHz": {"r²SCAN": -19.6, "LAK": -19.7, "HSE06": -20.4}, "η": {"r²SCAN": 0.43, "LAK": 0.45, "HSE06": 0.44}}], "other_atoms_within_4_Å": {"columns": "the atom (and its neighbours), its distance from the defect in Å, C_Q in MHz in the perfect film in r²SCAN, the same here in r²SCAN, LAK and HSE06, and η here in r²SCAN", "rows": ["In 6 (4 O and 1 H, was 4 O) 1.96 236 -169 -167 -179 0.49", "O 104 (InZn2) 2.77 5.56 5.43 5.04 5.63 0.63", "O 109 (In2Zn2) 2.80 3.42 3.12 2.96 3.28 0.33", "O 142 (InGaZn) 2.91 4.39 4.72 4.37 4.94 0.75", "O 141 (InZn3) 2.93 3.03 -2.63 -2.50 -2.80 0.92", "O 125 (InZn2) 3.02 4.02 3.54 3.23 3.70 0.29", "Zn 56 (4 O) 3.04 -31.9 -33.4 -33.7 -35.3 0.36", "In 0 (6 O) 3.05 -308 -312 -311 -327 0.48", "O 101 (In4) 3.26 -1.65 -1.40 -1.28 1.56 0.96", "O 130 (In2Zn2) 3.39 2.69 2.62 2.57 2.71 0.30", "Zn 45 (4 O) 3.50 -25.8 -25.3 -25.6 -26.6 0.76", "In 11 (6 O) 3.59 131 105 103 110 0.52", "Zn 44 (4 O) 3.64 -25.5 -27.4 -27.9 -28.6 0.65", "O 147 (InGaZn2) 3.70 -2.57 -2.61 -2.49 -2.77 0.42", "Ga 34 (4 O) 3.77 -8.4 -9.4 -9.4 -9.8 0.68", "In 19 (6 O) 3.81 211 217 216 229 0.13", "O 114 (In2Ga) 3.91 4.87 4.85 4.47 5.14 0.47", "O 124 (InZn3) 3.98 3.22 3.10 2.96 3.14 0.51"]}, "run_times": ["r²SCAN ground state, with core levels and field gradients, in VASP, 2 runs (162 to 163 atoms): 357 to 1,687 s each on 16 vCPUs (AMD EPYC, Intel Xeon).", "LAK ground state, with core levels and field gradients, in VASP (163 atoms): 839 s on 16 vCPUs (Intel Xeon).", "HSE06 ground state, with core levels and field gradients, in VASP (163 atoms): 2,545 s on 16 vCPUs (Intel Xeon)."]}